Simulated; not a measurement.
{"formula": "MnICl", "space_group": "P2_1/m", "property": "magnetic ground state among collinear orders", "method": {"name": "r²SCAN+U+rVV10 (U = 1.7 eV on Mn)", "program": "dft", "known_error": "On oxides and halides with a U in our tests, it told rightly whether a magnet has a net moment or is an antiferromagnet in 158 of 184, missed measured ordered moments by 0.3 μB on average, and gave an order to 10 of 11 that really have none. Its competing phases and elements may have used any of our builds. Put on one zero, their energies agreed within 0.13 meV per atom in nine of ten, but about one magnetic run in fifty ended in another state."}, "notes": ["The moments are spins alone, and a site's is that within a sphere whose radius is about 0.4 of its atom's shortest bond.", "The values with spin–orbit coupling rest on a further run, with no atom moved and the spins started along c. All the others leave it out.", "In our tests on five chlorides and bromides, the gap in r²SCAN with a U was up to 1.5 eV too narrow."], "caution": "Some of these results are doubtful; see the notes after them.", "structure": {"cell": {"a": 6.697, "b": 3.953, "c": 6.737, "beta": 96.02}, "sites": [["Mn", "2e", 0.241, 0.25, 0.0027], ["I", "2e", 0.6108, 0.25, 0.2608], ["Cl", "2e", 0.8953, 0.25, 0.8042]], "relaxed_in": "r²SCAN+U+rVV10 (U = 1.7 eV on Mn)", "starting_structure": "a calculated one from the Open Quantum Materials Database"}, "values": {"magnetic_order": "antiferromagnetic", "kind_of_order_is_decided_in_this_method": true, "net_moment_μB_per_formula_unit": 0.0, "site_moments_μB": {"Mn": [4.48, -4.48], "Cl": [0.07, -0.07]}, "with_spin_orbit": {"sizes_of_spin_moments_μB": {"Mn": 4.48}}, "without_it_on_the_same_k_points": {"sizes_of_spin_moments_μB": {"Mn": 4.48}}, "list_of_orders": [{"order": "the ground state's order (spins opposed in none of the Mn–Mn pairs at 3.77 Å, all at 4.02 Å, all at 6.71 Å and none at 6.73 Å)", "energy_meV_per_magnetic_atom": -2.2}, {"order": "spins opposed in none of the Mn–Mn pairs at 3.77 Å, all at 4.02 Å, all at 6.71 Å and all at 6.73 Å", "energy_meV_per_magnetic_atom": -1.7}, {"order": "spins opposed in none of the Mn–Mn pairs at 3.77 Å, none at 4.02 Å, none at 6.71 Å and all at 6.73 Å", "energy_meV_per_magnetic_atom": -0.9}, {"order": "parallel spins", "energy_meV_per_magnetic_atom": 0}, {"order": "spins opposed in all of the Mn–Mn pairs at 3.77 Å, all at 4.02 Å, none at 6.71 Å and none at 6.73 Å", "energy_meV_per_magnetic_atom": 1.5}]}, "ground_state": {"method": "r²SCAN+U+rVV10", "program": "dft", "energy_above_hull_meV_per_atom": 22}, "notes_on_the_results": {"notes": ["By their coarse meshes of k-points, the list's energies can be several meV off.", "Spins are parallel out to 3.95 Å, and opposed in all of the Mn–Mn pairs at 4.00 Å. The spins form (100) layers 3.2 to 3.5 Å apart, two up and two down.", "This is the lowest state found from 17 collinear starts. The list's distances and energies, per Mn, are from rougher runs with fewer k-points, on the structure relaxed from parallel spins. With the two compared states relaxed and with the full k-points, this state lies 2.4 meV per Mn below parallel spins. The list leaves out further states, from +1.5 up."]}}